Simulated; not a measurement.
{"film": "CuAl2", "face": "θ-CuAl₂(101)", "precursor": "[Cu(iPr-amd)]2", "co_reactants": ["Al(N(CH3)2)3", "H2"], "abbreviations": {"HiPr-amd": "N,N'-diisopropylacetamidine, C8H18N2", "iPr-amd": "N,N'-diisopropylacetamidinate, C8H17N2"}, "about": "A calculated cycle of thermal atomic layer deposition (ALD), in growth on one face of the film itself, so it says nothing of nucleation on another material. Its values are calculated, and use a measurement only where they say so. The precursor and the process may never have been tried, and volatility wasn't calculated. * marks an adsorbed species, (g) a gas and (s) a solid. Formulas show which atoms are joined, and no multiple bonds.", "caveat": "In rev-vdW-DF2's tests of this slab with Cl, CO and an adatom, a finer k-mesh than the energies' moved an energy of adsorption by up to 0.03 eV (2.5%), a wider cell (where the site was the same) by 0.01 eV (1.1%), and more held layers by 0.11 eV (10.4%), where the percentages are of those energies' mean size. By rev-vdW-DF2's static energies this ending would take up more Al even at the film's Al-poor limit, so a lone fragment here binds to a face that would probably be partly covered. The film is taken to be this form of the crystal, though it may grow in another, or be amorphous.", "series": ["Thermal ALD on θ-CuAl₂(101) with Al(N(CH3)2)3 and then H2, in which the metal's precursor changes", "Thermal ALD on θ-CuAl₂(101) from [Cu(iPr-amd)]2, in which the co-reactant changes", "Thermal ALD from [Cu(iPr-amd)]2 and Al(N(CH3)2)3 and then H2, in which the film or its face changes"], "conditions": "[Cu(iPr-amd)]2 at 10 Pa for 2 s, then Al(N(CH3)2)3 at 100 Pa for 10 s, then H2 at 100 Pa for 10 s, each followed by 5 s in vacuum. Single Cu(iPr-amd) units are in equilibrium with larger molecules, which are taken to land as such units with no barrier. Single Al(N(CH3)2)3 units are in equilibrium with larger molecules, which are taken to land as such units with no barrier.", "method": {"slab": "The slab was cut from the crystal at rev-vdW-DF2's lattice (a = 6.044, c = 4.870 Å), and is 6.3 Å thick, with its lowest 42% of atoms held and Al and Cu outermost. In rev-vdW-DF2 its surface energy is 20% above that of the lowest face that was tried, (001), at chemical potentials midway between those of the film's equilibria with its two neighbouring solids.", "dft": "Plane-wave PAW DFT in our DFT code. Each adsorbed fragment and each step was calculated alone on a slab about 11 to 14 Å wide. Learned potentials proposed poses and paths, and rev-vdW-DF2 gave the structures and the adsorbates' harmonic vibrations. r²SCAN+rVV10, optB88-vdW and RPBE are single points on those. optB88-vdW is close kin to rev-vdW-DF2, so their agreement shows little. RPBE has no dispersion, and can leave a molecule unbound on those structures, which acts as a false barrier to its landing, so its kinetics means little for bulky precursors.", "network": "The steps were listed by rule: the loss of each ligand, the scissions of small fragments, chosen transfers of H and of ligands, and the ways to volatile products. A step outside that list may be faster. A metal complex or silane that any of our cycles doses is taken only in the pose in which it lands, even where a step makes it on the face. Some have a form that is lower by 0.2 to about 2 eV, so such a step can be far too slow. A larger ligand breaks down only by the one or two routes that a rough search with the learned potential PET-MAD found easiest, and takes H in one order. That choice matters: for one Ru precursor, adding other cycles' carbon fragments cut the growth 7 to 600 times, and the precursor's own deposition thousands of times. The co-reactant by itself runs on all this cycle's steps, which depend on the precursor's ligands, so its own deposit, and whether growth counts as self-limited, can differ greatly between cycles on one face.", "rates": "Harmonic transition-state theory, on the adsorbates' own modes less a saddle's lowest, with those under 50 cm⁻¹ raised to that, and ideal gases with their full entropy. There's no tunnelling, and equivalent paths count once. Diffusion and a molecule's landing in its adsorbed state are assumed to have no barrier. An atom joins or leaves a solid, with no barrier, as a bare adatom. On a flat face a lone one usually lies well above the solid, so the last ligand may leave more easily at a real step or island. A metal atom can also do so with one of the face's O, as at a kink, and in a further run with one halogen. Either can give etching, which may or may not be real. Where DFT's layers of a compound film's own elements, or of Al or Zn, gather into islands, atoms also pass straight between those and the solids, which can speed etching as well as growth, though a step's values are a lone adatom's. Other atoms first have to leave theirs.", "simulation": "Our own mean-field rate equations, with 15 sites a nm² and nothing fitted to measurements, ran from the clean face for up to 100 cycles. Residues can go on building up for thousands, so even a growth that isn't marked as still changing may later fall, or stop. By-products never return, one with a metal, Si or B but no C or H leaves no faster than its vapour pressure in that functional allows (where it isn't also a reactant, and the calculated solids and 100 Pa of O2 can make it up; RPBE's is often many powers of ten above the others', and can give false etching), and the face keeps its structure. In a cycle, residues stay on top and block the face, and a solid that their chemical potentials favour is only noted. The precursor was also run by itself, on the steps that all its cycles on this face share, and once more with its metal's carbides, nitrides, oxides and phosphides free to grow and one atomic layer of the film within reach. Any carbon of its own can also become graphite, with no barrier, in a third such run, and in no other. In those three its own O, and its N except on a nitride, are crowded as its other fragments are. No other solid has a surface of its own, so the model can miss the growth of an oxide that ends a real window. The cycles ended sooner only where they repeated exactly, or were very slow to integrate. Any others are marked as still changing if their deposit varied by over 5% plus 0.005 atoms a nm² in the last 30, unless they swing. A swing's mean can depend on the time steps. The metal and each calculated compound of the film's two elements can grow, with no barrier to nucleation or to mixing, though a bare metal atom reaches a compound only through its pure solid, and one atomic layer of the earlier film can react in each cycle, or in the whole of a reactant's run by itself. Many windows rest on that depth. Bare foreign adatoms that are under 1e-20 a site name no solid, unless the face also holds islands of them, or bare carbon chains.", "crowding": "A fragment's binding weakens as in DFT's layers of it, or of one with the same two or more atoms other than H, and steeply beyond the densest, which a small cell can make too sharp for a large ligand. Any other, and NH3, is raised by the layer's spreading pressure times its van der Waals footprint, and if it's volatile by at most its binding. Any attraction in DFT's layers is left out, unless single atoms gather into islands. A gas with a calculated vapour pressure counts as volatile above 1e-4 Pa, a sharp switch that can itself start or stop the growth. Only this cycle's own layers lend their curves, so another cycle on this face may crowd the same fragment differently. A molecule that may lie on top of the layer takes almost no room, so one that evaporates slowly can pile up past a layer. A metal complex's saddle is raised as its reactants are, and any other by the mean of its two sides. There are no hydrogen bonds between unlike species, so NH3 and H2O are hindered too much. In 5678 of our rev-vdW-DF2 calculations of a fragment or a saddle in a layer of another, made after this rule was chosen, the mean rise was 0.52 eV, and 0.80 eV by this rule, whose mean error was 0.50 eV (77% of the rises' mean size). 40% of those layers were of O, CO, Cl or F, and 75% on pure metals. A full layer can jam, since a step's products need their whole size in it, which can give a false lack of growth. Growth can be very sensitive to those sizes: making one residue 7% smaller cut one cycle's a hundredfold, and giving fragments that differ only in H their own sizes, in place of one, moved some onsets by over 200 K, in several functionals alike. The model also assumes that H crowds only H, that bare metal atoms crowd only each other, that a co-reactant's own O, N, halogen, Si, B, Al or Zn species crowd only each other (but for O beside a halide or oxide precursor), and that all the rest crowd each other. In DFT's layers those groups do crowd each other. The assumption stands in for a real layer's defects and for reactions on top of it, so the groups' amounts can add up to more than a real face holds. One further run has a single group. Where a layer was calculated in two cells, and its lone fragment binds more strongly in the wider one than in the narrower, that gain is left out, as is any smaller repulsion."}, "checks_against_measurements": ["This model missed our pass mark against published processes (70% of each outcome right, and temperatures within 50 K, better than guessing their median and 75% in order). So did an earlier version, whose cases guided its changes. It ran at its own doses, on flat faces, and is fitted to no case, but wasn't built blind to any. Growth counted, self-limited or not, at any temperature that the paper tried, unless one foreign solid stayed favoured. The figures are rev-vdW-DF2's. Its new cases are too few for a pass. Of 6 processes that grew the metal, it grew it in 3, but all of those are just old cases with one more dose. In 6 that grew an oxide or a nitride, it grew no metal, but nothing else either. For 7 precursors, its temperatures of decomposition were a mean 219 K from the published ones (42% of the absolute temperature; +162 K with its sign), or 120 K (23%; +40 K) if their carbon can become graphite, against 85 K for guessing their median. Many of the published ones are only upper bounds, and one is disputed. On the old cases, which are no test of the changes, it grew the metal in 19 of the 24 that did (RPBE in 4, and rev-vdW-DF2 in 2 if every adsorbate crowds every other), and wrongly in 3 of the 11 that didn't. It was off by 78 K (16%; +58 K) in 18 lowest reported temperatures of growth, against 47 K for guessing, and by 267 K (50%; +255 K) in 8 of decomposition, or 126 K (24%; +37 K) with graphite, against 86 K. Temperatures outside 50 to 650 °C count as those ends, and without graphite 9 of the 15 precursors didn't decompose below 650 °C. Most of the processes that grew the metal burn the ligands of Ru, Rh or Ir, and none confirms the model's growth from a chloride, or of a silicide or an aluminide.", "The model also missed our pass mark on published processes for Co, Cu, Ni, Pt, W and four nitrides, with no silicide or aluminide among them. They were listed beforehand, but the model was then changed after runs on closely related cycles, and a few weren't calculated. In rev-vdW-DF2 it grew the metal in 13 of 15 that did (7 if every adsorbate crowds every other, and 4 in RPBE), though two of those were only a Cu precursor's own decomposition. The count stayed at 13 until more of nitrogen's steps were added, which made it 14, but that came after these results had been seen, so the gain is no test. It grew the metal in just 2 of 12 more that had been set aside as poorer tests. It grew a conducting nitride in 2 of 10 that did, and only from 450 °C. Of 28 that gave an oxide, another nitride or nothing, it wrongly grew the conductor in 11 (4 with that crowding), and nothing in 14. With O₂ or O₃ as the only co-reactant, all 12 processes of Co, Cu, Ni and W really gave oxides, but it gave the metal in 7. It was off by a mean 122 K (23% of the absolute temperature; +89 K with its sign) in 11 lowest reported temperatures of growth, most of all on the nitrides, against 79 K for guessing their median. In 11 temperatures of decomposition, many only bounds and none on Cu or Ni, it was off by 264 K (51%; +264 K), or 135 K (26%; +84 K) with graphite, against 66 K. Those figures count as 650 °C the 2 that didn't grow below that, and the 7 that didn't decompose (1 with graphite).", "Against the tabulated enthalpies of 26 whole reactions of 12 precursors (halides, carbonyls and RuO₄), for each molecule of precursor, the mean absolute error was 1.57 eV (47% of the mean size) in rev-vdW-DF2, 1.59 (47%) in r²SCAN+rVV10, 1.94 (57%) in optB88-vdW and 1.76 (52%) in RPBE. Every one was too far uphill in every method, so the methods' spread doesn't show this error. VASP repeated three of them in all but RPBE, and was a further 0.05 to 0.36 eV uphill (2% to 13% of the error). In rev-vdW-DF2, 93 differences between them of over 0.3 eV (5.1 on average) were 15% off, and 95% had the right sign. So rev-vdW-DF2 missed our pass mark (0.5 eV and 15%). For 3 that burn two precursors' ligands, the mean absolute error was 5.53 eV (8.9% of the mean size) in rev-vdW-DF2, 4.46 (7.1%) in r²SCAN+rVV10, 5.67 (9.1%) in optB88-vdW and 4.88 (7.8%) in RPBE. So rev-vdW-DF2 missed our pass mark (the same).", "Against 15 barriers of small molecules on Ru, Rh, Ir and NiAl, derived from measurements (three are those of functionals that match molecular beams, one of them RPBE), the mean absolute error was 0.41 eV (46% of the mean size) in rev-vdW-DF2, 0.50 (55%) in r²SCAN+rVV10, 0.35 (39%) in optB88-vdW and 0.16 (18%) in RPBE. On average rev-vdW-DF2 put the 7 from the gas 0.56 eV (77%) too low, the 5 splittings on the surface 0.29 eV (31%) too low and the 3 recombinations 0.28 eV (22%) too high. In rev-vdW-DF2, 29 differences between them of over 0.2 eV (0.87 on average) were 58% off, and 86% had the right sign. So rev-vdW-DF2 missed our pass mark (0.2 eV and 25%, with differences under 50% off and 85% right in sign). RPBE met it. Trends between faces are barely tested. No measured case had a halogen, a precursor or a large ligand, or was on Mo or a silicide.", "Against 9 binding energies of H, O and small molecules on Ru, Rh and Ir, derived from measurements, the mean absolute error was 0.33 eV (29% of the mean size) in rev-vdW-DF2, 0.49 (43%) in r²SCAN+rVV10, 0.33 (29%) in optB88-vdW and 0.29 (25%) in RPBE. In rev-vdW-DF2, all of them were too strong. RPBE's error is mostly that of NH₃ and two alkanes, which it binds too weakly or not at all. In rev-vdW-DF2, 7 differences between them of over 0.2 eV (0.61 on average) were 25% off, and 100% had the right sign. So rev-vdW-DF2 missed our pass mark (0.2 eV and 25%, with differences under 50% off and 85% right in sign). Trends between faces are barely tested. No measured case had a halogen, a precursor or a large ligand, or was on Mo or a compound."], "this_network": {"fragments": 92, "steps": {"with a saddle": 132}, "layers": 15}, "how_steps_are_given": "Each functional's list is the reaction energy and the barrier (electronic, in eV), and log10 of the rate constant per second at 200, 300 and 400 °C. All are for the bare face, and count from reactants that lie apart, so crowding changes them. A rate is the constant times each reactant's coverage, and a landing's is for one site at its dose's pressure. The bonds and the prefactor are rev-vdW-DF2's, and the prefactor goes with the electronic barrier at 300 °C. The lists of fastest steps rank only scissions, chosen transfers and desorption, and not additions or most other reverse steps, which may be faster.", "cycle": {"simulation": "rev-vdW-DF2's at 150 °C", "outcome": "self-limited growth, off the film's composition, with solid C favoured", "its last cycle's balance for each Cu atom, to two figures, without traces but with side reactions, which an endless supply of gas can make huge": "0.5 [Cu(iPr-amd)]2(g) + 0.48 [Al(N(CH3)2)3]2(g) + 0.21 H2(g) → Cu(s) + 0.93 Al(N(CH3)2)2(iPr-amd)(g) + 0.06 HiPr-amd(g) + 0.64 HN(CH3)2(g) + 0.28 CH3NCH2(g)", "route": "One closed route along that cycle's net flows, for one unit of Cu. Others run beside it, so its net reaction needn't be the balance.", "net": {"reaction": "1/2 [Cu(iPr-amd)]2(g) + 1/2 [Al(N(CH3)2)3]2(g) + 1/2 H2(g) → Cu(s) + Al(N(CH3)2)2(iPr-amd)(g) + HN(CH3)2(g)", "electronic energy, and free energy at 200, 300 and 400 °C with each gas at 1 bar, in eV": {"rev-vdW-DF2": [-0.74, -1.38, -1.52, -1.66], "r²SCAN+rVV10": [-0.84, -1.47, -1.62, -1.76], "optB88-vdW": [-0.63, -1.26, -1.41, -1.55], "RPBE": [-1.21, -1.85, -1.99, -2.13]}, "agreement": "The functionals agree on the sign at 300 °C, where they differ by up to 0.58 eV, or 35% of its mean size.", "by_other_methods": {"about": "Enthalpy at 298 K, partly from measurement. The gases and the solid's free atoms are in each method, in Gaussians, with rev-vdW-DF2's vibrations. The atoms condense by their elements' measured enthalpies of sublimation (CRC Handbook, 2000), and a compound forms from its elements in rev-vdW-DF2. It has no spin–orbit coupling, whose lowering of a heavy atom would put deposition further downhill. No rate or simulation uses it. Against the tabulated enthalpies of 12 reductions of gaseous halides and oxides by H₂, the mean absolute error was 0.46 eV (20% of the mean size) in ωB97M-V, 0.55 (23%) in ωB97M(2) and 0.35 (15%) in CCSD(T). So ωB97M-V missed our pass mark (0.5 eV and 15%). On the 26 reactions by which the slabs' methods were checked, the mean absolute error was 0.72 eV (21% of the mean size) in ωB97M-V, 0.85 (25%) in ωB97M(2) and 0.32 (9.4%) in CCSD(T). On the 3 that burn ligands, the mean absolute error was 1.68 eV (2.7% of the mean size) in ωB97M-V, 1.68 (2.7%) in ωB97M(2) and 0.32 (2.1%) in CCSD(T) (on the 1 that gave a value). No scored case had Rh or Ir.", "enthalpy_at_25_°C_eV": {"ωB97M-V": -0.61, "ωB97M(2)": -0.24}}}, "doses": [{"dose": "[Cu(iPr-amd)]2", "sum": "1/2 [Cu(iPr-amd)]2(g) + Al(N(CH3)2)3* → Cu(s) + Al(N(CH3)2)2(iPr-amd)(g) + N(CH3)2*", "steps": [{"step": "[Cu(iPr-amd)]2(g) → 2 Cu(iPr-amd)*", "times": "1/2", "rev-vdW-DF2": [-4.53, 0.0, 3.6, 3.6, 3.5], "r²SCAN+rVV10": [-5.35, 0.0, 3.6, 3.6, 3.5], "optB88-vdW": [-4.58, 0.0, 3.6, 3.6, 3.5], "RPBE": [-1.78, 0.0, 3.6, 3.6, 3.5]}, {"step": "Cu(iPr-amd)* → Cu* + iPr-amd*", "rev-vdW-DF2": [0.0, 0.48, 7.9, 8.7, 9.3], "r²SCAN+rVV10": [0.11, 0.61, 6.4, 7.5, 8.3], "optB88-vdW": [-0.03, 0.42, 8.5, 9.2, 9.7], "RPBE": [-0.07, 0.43, 8.4, 9.1, 9.7], "bonds_at_the_saddle": "Cu–N 2.70 Å", "log10_prefactor": 12.9}, {"step": "Al(N(CH3)2)3* → Al(N(CH3)2)2* + N(CH3)2*", "rev-vdW-DF2": [-0.05, 0.47, 8.3, 9.1, 9.7], "r²SCAN+rVV10": [-0.18, 0.5, 8.0, 8.9, 9.5], "optB88-vdW": [0.11, 0.47, 8.2, 9.1, 9.7], "RPBE": [0.03, 0.38, 9.2, 9.9, 10.4], "bonds_at_the_saddle": "Al–N 3.08 Å", "log10_prefactor": 13.3}, {"step": "Al(N(CH3)2)2* + iPr-amd* → Al(N(CH3)2)2(iPr-amd)*", "note": "Its top is the highest of several saddles.", "rev-vdW-DF2": [-0.05, -2.3, 0.1, 1.7], "r²SCAN+rVV10": [-0.01, 1.56, -5.7, -2.8, -0.7], "optB88-vdW": [-0.21, 1.08, -0.6, 1.5, 2.9], "RPBE": [-0.27, 1.28, -2.7, -0.3, 1.4], "bonds_at_the_saddle": "Al–N 2.79 Å", "log10_prefactor": 11.0}, {"step": "Al(N(CH3)2)2(iPr-amd)* → Al(N(CH3)2)2(iPr-amd)(g)", "rev-vdW-DF2": [1.98, 1.98, 2.4, 5.8, 8.2], "r²SCAN+rVV10": [2.27, 2.27, -0.8, 3.2, 6.0], "optB88-vdW": [2.12, 2.12, 0.8, 4.5, 7.1], "RPBE": [-0.2, 0.0, 13.0, 13.1, 13.1], "log10_prefactor": 23.2}, {"step": "Cu* → Cu(s)", "reaction_energy_eV": {"rev-vdW-DF2": 0.0, "r²SCAN+rVV10": 0.02, "optB88-vdW": -0.02, "RPBE": 0.13}}]}, {"dose": "Al(N(CH3)2)3", "sum": "1/2 [Al(N(CH3)2)3]2(g) → Al(N(CH3)2)3*", "steps": [{"step": "[Al(N(CH3)2)3]2(g) → 2 Al(N(CH3)2)3*", "times": "1/2", "rev-vdW-DF2": [-2.9, 0.0, 4.7, 4.6, 4.3], "r²SCAN+rVV10": [-3.29, 0.0, 4.7, 4.6, 4.5], "optB88-vdW": [-2.97, 0.0, 4.7, 4.6, 4.5], "RPBE": [-0.58, 0.0, -1.5, -3.8, -5.4]}]}, {"dose": "H2", "sum": "N(CH3)2* + 1/2 H2(g) → HN(CH3)2(g)", "steps": [{"step": "H2(g) → H2*", "times": "1/2", "rev-vdW-DF2": [-0.04, 0.0, 5.8, 5.7, 5.7], "r²SCAN+rVV10": [-0.04, 0.0, 5.8, 5.7, 5.7], "optB88-vdW": [-0.06, 0.0, 5.8, 5.7, 5.7], "RPBE": [0.01, 0.01, 5.8, 5.7, 5.7]}, {"step": "H2* → 2 H*", "times": "1/2", "rev-vdW-DF2": [-0.45, 0.68, 3.5, 4.6, 5.3], "r²SCAN+rVV10": [-0.78, 0.42, 6.2, 6.8, 7.3], "optB88-vdW": [-0.41, 0.79, 2.3, 3.6, 4.5], "RPBE": [-0.34, 0.83, 2.0, 3.3, 4.3], "bonds_at_the_saddle": "H–H 1.23 Å", "log10_prefactor": 10.6}, {"step": "N(CH3)2* + H* → HN(CH3)2*", "rev-vdW-DF2": [0.21, 1.28, 0.8, 3.1, 4.8], "r²SCAN+rVV10": [0.32, 1.44, -1.0, 1.7, 3.5], "optB88-vdW": [0.25, 1.32, 0.4, 2.8, 4.4], "RPBE": [0.06, 1.17, 1.9, 4.0, 5.5], "bonds_at_the_saddle": "N–H 1.60 Å", "log10_prefactor": 14.4}, {"step": "HN(CH3)2* → HN(CH3)2(g)", "rev-vdW-DF2": [1.13, 1.13, 5.5, 7.3, 8.6], "r²SCAN+rVV10": [1.36, 1.36, 3.1, 5.4, 7.0], "optB88-vdW": [1.16, 1.16, 5.2, 7.1, 8.4], "RPBE": [0.45, 0.45, 12.7, 13.1, 13.1], "log10_prefactor": 17.3}]}]}, "competing_reactions": {"fastest_steps_of_each_reactant_and_ligand": {"Cu(iPr-amd)*": [{"step": "Cu(iPr-amd)* → Cu* + iPr-amd*", "values": "as above"}, {"step": "Cu(iPr-amd)* → Cu(CH3CH(CH3)NC(CH3)NC(CH3)CH3)* + H*", "rev-vdW-DF2": [0.5, 1.51, 0.2, 2.7, 4.4], "r²SCAN+rVV10": [0.61, 1.49, 0.4, 2.8, 4.5], "optB88-vdW": [0.46, 1.53, 0.0, 2.5, 4.2], "RPBE": [0.53, 1.47, 0.6, 3.0, 4.7], "bonds_at_the_saddle": "C–H 1.96 Å", "log10_prefactor": 15.9}, {"step": "Cu(iPr-amd)* + H* → Cu* + HiPr-amd*", "rev-vdW-DF2": [0.39, 1.39, -0.9, 1.6, 3.4], "r²SCAN+rVV10": [0.53, 1.62, -3.4, -0.4, 1.7], "optB88-vdW": [0.41, 1.45, -1.5, 1.1, 3.0], "RPBE": [-0.12, 1.25, 0.6, 2.9, 4.5], "bonds_at_the_saddle": "Cu–N 2.15 Å, N–H 1.46 Å", "log10_prefactor": 13.9}, {"step": "Cu(iPr-amd)* → Cu(iPr-amd)(g)", "rev-vdW-DF2": [4.47, 4.47, -26.4, -18.3, -12.6], "r²SCAN+rVV10": [5.14, 5.14, -33.5, -24.2, -17.7], "optB88-vdW": [4.53, 4.53, -27.0, -18.8, -13.1], "RPBE": [2.66, 2.66, -7.1, -2.4, 0.9], "log10_prefactor": 21.0}], "Al(N(CH3)2)3*": [{"step": "Al(N(CH3)2)3* → Al(N(CH3)2)2* + N(CH3)2*", "values": "as above"}, {"step": "Al(N(CH3)2)3* → Al(N(CH3)2)3(g)", "rev-vdW-DF2": [2.4, 2.4, -5.8, -1.6, 1.4], "r²SCAN+rVV10": [2.7, 2.7, -9.1, -4.2, -0.9], "optB88-vdW": [2.5, 2.5, -7.0, -2.5, 0.6], "RPBE": [0.72, 0.72, 12.1, 13.1, 13.1], "log10_prefactor": 19.5}], "H2*": [{"step": "H2* → H2(g)", "rev-vdW-DF2": [0.04, 0.04, 11.5, 11.4, 11.4], "r²SCAN+rVV10": [0.04, 0.04, 11.6, 11.5, 11.4], "optB88-vdW": [0.06, 0.06, 11.4, 11.3, 11.3], "RPBE": [-0.01, 0.0, 12.1, 11.9, 11.7], "log10_prefactor": 11.8}, {"step": "H2* → 2 H*", "values": "as above"}], "iPr-amd*": [{"step": "iPr-amd* → CH3CH(CH3)NCCH3* + CH3CH(CH3)N*", "rev-vdW-DF2": [-0.44, 1.16, 0.2, 2.2, 3.6], "r²SCAN+rVV10": [-0.49, 1.37, -2.0, 0.4, 2.1], "optB88-vdW": [-0.53, 1.12, 0.7, 2.6, 4.0], "RPBE": [-0.49, 1.25, -0.8, 1.4, 2.9], "bonds_at_the_saddle": "C–N 1.93 Å", "log10_prefactor": 12.4}, {"step": "iPr-amd* → CH3CH(CH3)NC(CH3)NC(CH3)CH3* + H*", "rev-vdW-DF2": [0.27, 1.4, -0.4, 1.8, 3.5], "r²SCAN+rVV10": [0.09, 1.29, 0.7, 2.8, 4.3], "optB88-vdW": [0.29, 1.43, -0.7, 1.7, 3.3], "RPBE": [0.47, 1.51, -1.6, 0.9, 2.7], "bonds_at_the_saddle": "C–H 2.22 Å", "log10_prefactor": 14.2}, {"step": "iPr-amd* → CH3CH(CH3)NC(CH3)N* + CH3CHCH3*", "rev-vdW-DF2": [-0.43, 1.65, -2.8, 0.2, 2.2], "r²SCAN+rVV10": [-0.65, 1.75, -3.8, -0.7, 1.5], "optB88-vdW": [-0.5, 1.52, -1.4, 1.3, 3.2], "RPBE": [-0.63, 1.5, -1.1, 1.5, 3.4], "bonds_at_the_saddle": "N–C 2.51 Å", "log10_prefactor": 14.7}], "N(CH3)2*": [{"step": "N(CH3)2* → CH3NCH2* + H*", "rev-vdW-DF2": [0.49, 1.55, -1.5, 1.1, 3.0], "r²SCAN+rVV10": [0.46, 1.64, -2.4, 0.3, 2.3], "optB88-vdW": [0.47, 1.54, -1.4, 1.2, 3.0], "RPBE": [0.62, 1.59, -1.9, 0.8, 2.7], "bonds_at_the_saddle": "C–H 1.85 Å", "log10_prefactor": 14.7}]}, "the_precursor_alone": {"about": "One dose and purge of the precursor on the clean face at 400 °C, in rev-vdW-DF2's simulation.", "gases_given_off_less_taken_up_per_nm2": {"CH3CH(CH3)NC(CH3)NC(CH3)CH3(g)": 20, "[Cu(iPr-amd)]2(g)": -18, "H2(g)": 16, "HiPr-amd(g)": 10, "CH3CH(CH3)NCHCH3(g)": 6.7, "CH3CCH(g)": 4.5, "HCN(g)": 1.3}, "left_on_each_nm2": {"Cu*": 6.5, "N*": 6.1, "CHCC*": 1.6, "C*": 0.95}, "one_of_its_routes": "2/5 CuAl2(s) + [Cu(iPr-amd)]2(g) → 4/5 Cu3Al(s) + HiPr-amd(g) + CH3CH(CH3)NC(CH3)NC(CH3)CH3(g)", "steps": [{"step": "[Cu(iPr-amd)]2(g) → 2 Cu(iPr-amd)*", "values": "as above"}, {"step": "Cu(iPr-amd)* → Cu* + iPr-amd*", "times": "2", "values": "as above"}, {"step": "iPr-amd* → CH3CH(CH3)NC(CH3)NC(CH3)CH3* + H*", "values": "as above"}, {"step": "iPr-amd* + H* → HiPr-amd*", "rev-vdW-DF2": [0.39, 1.16, 0.6, 2.7, 4.2], "r²SCAN+rVV10": [0.42, 1.39, -1.9, 0.7, 2.5], "optB88-vdW": [0.44, 1.18, 0.3, 2.5, 4.0], "RPBE": [-0.06, 0.99, 2.4, 4.2, 5.5], "bonds_at_the_saddle": "N–H 1.42 Å", "log10_prefactor": 12.9}, {"step": "HiPr-amd* → HiPr-amd(g)", "rev-vdW-DF2": [1.44, 1.44, 4.6, 7.0, 8.7], "r²SCAN+rVV10": [1.71, 1.71, 1.6, 4.6, 6.6], "optB88-vdW": [1.53, 1.53, 3.5, 6.2, 8.0], "RPBE": [0.2, 0.2, 13.0, 13.1, 13.1], "log10_prefactor": 19.7}, {"step": "CH3CH(CH3)NC(CH3)NC(CH3)CH3* → CH3CH(CH3)NC(CH3)NC(CH3)CH3(g)", "rev-vdW-DF2": [2.26, 2.26, -3.1, 1.0, 3.8], "r²SCAN+rVV10": [2.57, 2.57, -6.4, -1.7, 1.5], "optB88-vdW": [2.37, 2.37, -4.2, 0.1, 3.0], "RPBE": [0.4, 0.4, 13.0, 13.1, 13.1], "log10_prefactor": 20.9}, {"step": "Cu* → Cu(s)", "times": "2", "values": "as above"}, {"step": "3/5 CuAl2(s) → 1/5 Cu3Al(s) + Al*", "times": "2/3", "reaction_energy_eV": {"rev-vdW-DF2": 0.17, "r²SCAN+rVV10": 0.07, "optB88-vdW": 0.18, "RPBE": 0.17}}, {"step": "3 Cu(s) + Al* → Cu3Al(s)", "times": "2/3", "reaction_energy_eV": {"rev-vdW-DF2": -0.78, "r²SCAN+rVV10": -0.77, "optB88-vdW": -0.75, "RPBE": -0.78}}]}, "by_thermodynamics": {"about": "Each reactant's most favourable overall reaction by itself or with the film, whatever its rate, among the calculated solids and this network's gases, by rev-vdW-DF2's free energy at 300 °C.", "[Cu(iPr-amd)]2": {"reaction": "82/3 CuAl2(s) + [Cu(iPr-amd)]2(g) → 16/3 Al4C3(s) + 88/3 CuAl(s) + 4 AlN(s) + 17 H2(g)", "electronic energy, and free energy at 200, 300 and 400 °C with each gas at 1 bar, in eV": {"rev-vdW-DF2": [-14.04, -25.14, -26.61, -28.1], "r²SCAN+rVV10": [-17.19, -28.29, -29.75, -31.24], "optB88-vdW": [-18.0, -29.1, -30.56, -32.05], "RPBE": [-6.79, -17.88, -19.35, -20.84]}, "agreement": "The functionals agree on the sign at 300 °C, where they differ by up to 11.21 eV, or 42% of its mean size."}, "Al(N(CH3)2)3": {"reaction": "20 CuAl2(s) + [Al(N(CH3)2)3]2(g) → 4 Al4C3(s) + 20 CuAl(s) + 6 AlN(s) + 18 H2(g)", "electronic energy, and free energy at 200, 300 and 400 °C with each gas at 1 bar, in eV": {"rev-vdW-DF2": [-13.67, -25.61, -27.24, -28.9], "r²SCAN+rVV10": [-15.95, -27.9, -29.53, -31.19], "optB88-vdW": [-16.88, -28.82, -30.45, -32.11], "RPBE": [-7.73, -19.67, -21.3, -22.96]}, "agreement": "The functionals agree on the sign at 300 °C, where they differ by up to 9.15 eV, or 34% of its mean size."}, "H2": "none"}, "decomposition_in_the_gas": {"method": "Single points in Gaussian bases in our DFT code, on PBE0-D3(BJ) structures, for the single steps that a search with the learned potential OrbMol-v2 found likeliest. Saddles have transition-state theory's rates, and bonds that break without one a ceiling, from rejoining at every collision. The rates are for 10 Pa of the vapour in 100 Pa of N2, and are forward ones alone, so less is lost where the products rejoin. Surfaces, chains and routes of several steps aren't counted, and can be far faster. Against 5 measured rates of silanes' and aluminium alkyls' eliminations at high pressure, the rates were off by a mean factor of 18.1 in ωB97M-V, 19.8 in PBE0-D3(BJ) and 86.0 in r²SCAN-D4. As free-energy barriers, in ωB97M-V, 8 differences between them of over 0.2 eV (0.68 on average) were 29% off, and 100% had the right sign. So ωB97M-V missed our pass mark (tenfold, with differences under 50% off and 85% right in sign). No transition metal's rate was checked, nor the slowing at low pressure. These rates aren't in the simulation.", "[Cu(iPr-amd)]2": {"fastest_at_400_°C": "Cu(iPr-amd) → CuH + CH3CH(CH3)NC(CH3)NC(CH3)CH3", "doubts": ["These are the rates of the route through single Cu(iPr-amd) alone, and neither the vapour's rate nor a ceiling on it: at 300 °C it's mostly oligomers, which may decompose far faster by themselves."], "log10 of the calculated channels' forward rate per second at 200, 300 and 400 °C": {"ωB97M-V": [-9.6, -4.2, -0.9], "PBE0-D3(BJ)": [-11.1, -5.0, -1.5], "r²SCAN-D4": [-12.3, -6.6, -3.1], "ωB97M(2)": [-13.4, -6.9, -2.8]}, "notes_on_the_results": {"doubts": ["The splitting of Cu2(iPr-amd)2 isn't counted as decomposition. In ωB97M-V, under 0.1% of the formula units in 10 Pa are single Cu(iPr-amd) at 100 °C, and under 0.1% at 400 °C. The total lacks their reactions with each other, and the oligomers' own channels."]}}, "Al(N(CH3)2)3": {"fastest_at_400_°C": "Al(N(CH3)2)3 → AlH(N(CH3)2)2 + CH3NCH2", "doubts": ["These are the rates of the route through single Al(N(CH3)2)3 alone, and neither the vapour's rate nor a ceiling on it: at 300 °C it's mostly oligomers, which may decompose far faster by themselves.", "Some of these results are doubtful; see the notes after them."], "log10 of the calculated channels' forward rate per second at 200, 300 and 400 °C": {"ωB97M-V": [-10.5, -5.0, -1.2], "PBE0-D3(BJ)": [-9.6, -4.3, -0.5], "r²SCAN-D4": [-8.3, -3.2, 0.4], "ωB97M(2)": [-10.5, -5.0, -1.2], "CCSD(T)": [-10.8, -5.3, -1.4]}, "notes_on_the_results": {"doubts": ["The splitting of Al2(N(CH3)2)6 isn't counted as decomposition. In ωB97M-V, under 0.1% of the formula units in 10 Pa are single Al(N(CH3)2)3 at 100 °C, and 16.8% at 400 °C. The total lacks their reactions with each other, and the oligomers' own channels."]}}, "H2": {"fastest_at_400_°C": "H2 → 2 H", "log10 of a ceiling on the calculated channels' forward rate per second at 200, 300 and 400 °C": {"ωB97M-V": [-39.8, -31.6, -25.8], "PBE0-D3(BJ)": [-38.0, -30.1, -24.5], "r²SCAN-D4": [-39.4, -31.3, -25.6], "ωB97M(2)": [-39.8, -31.6, -25.8], "CCSD(T)": [-40.2, -31.9, -26.1]}}}}, "simulated_growth": {"about": "Simulated every 25 °C. Growth is the metal's atoms a nm² in the last cycle, and counts from 0.15. It's unlimited, as in chemical vapour deposition, if it's over 30 or if a dose of the precursor by itself still deposits over a quarter as much after 200 to 1,900 s of it, on the shared steps, which lack any traps or routes that this cycle's add. That deposit may then still be changing, by tenfold or more. What one reactant deposits otherwise is named at about that share, and etching is a net loss of the metal. Such rates assume an endless supply of gas. Self-limited growth needn't be saturated, since the cycle may clear the residues that stop a reactant by itself. A window is where growth is self-limited, the metal's share of the deposit is within 9 at.% of the film's, the precursor doesn't go on depositing with its residues, and no foreign solid is named. One is named only if it's favoured at the end of every dose (in unlimited growth, of the precursor's), among the elements and the incomplete set of compounds, nearly all binary, that were calculated. The face also has to hold over one atom a nm² of each of its foreign elements, even if only in whole ligands, so a solid may be favoured within a window too. Of several, the one that gains most for each of its atoms is named, though another may be more stable. Where the cycles swing, and no solid passes that test in all of them, one that passes it in over half of them is named. All four functionals put every checked deposition from a halide, a carbonyl or RuO4 too far uphill, by about half of its enthalpy's mean size, so a lack of growth, or etching, may be false even where they agree.", "doubt": "Any metal from the precursor by itself grows at this compound face's rates, though it would soon cover the face, so such growth may be false. As the precursor lands, a ligand already lets go of much of its hold on the metal, so its binding includes that, and its first barriers aren't those of the whole molecule. Whether a search finds such a form is partly chance, and can make similar precursors' binding differ by over 2 eV. The precursor's carbon has no sink in the model's main runs, so any that stays shuts the face, and limits the growth by assumption. A lack of deposition by the precursor alone, or a window's upper end, is therefore no sign that it's stable. In the other limit, if its carbon can also become graphite with no barrier, which may be too easy, the precursor alone first goes on depositing at 400 °C in rev-vdW-DF2. Only bare C atoms and chains become graphite, so any other fragments can jam the face, and delay that by over 100 K. Growth counts as self-limited at 275 to 400 °C in RPBE, though it's unlimited at a lower temperature. Only thresholds tell the two apart, so it may still rise in step with the dose. At 300 °C in r²SCAN+rVV10; 325 °C in optB88-vdW the cycles don't settle, but swing, and their mean is given. Such swings need the model's uniform layer, and may not be real. In rev-vdW-DF2 at 350 to 400 °C a dose converts or removes nearly all of the main solid in the one layer within reach, so with a deeper reach it might go on. Near or below the simulated amounts of Cu*, N(CH3)2*, C* and N*, DFT's layers rebuild the face or react, so their saturation is unsure, and a real face may go on reacting.", "rev-vdW-DF2": {"outcomes": {"50 to 75 °C": "no growth of CuAl2, with solid AlN favoured", "100 to 125 °C": "no growth of CuAl2, with solid C favoured", "150 °C": "self-limited growth, off the film's composition, with solid C favoured", "175 °C": "no growth of CuAl2, with solid C favoured", "200 °C": "no growth of CuAl2, with solid C favoured; the co-reactant by itself, from the clean face, goes on depositing its own metal", "225 °C": "no growth of CuAl2, with solid AlN favoured; the co-reactant by itself, from the clean face, goes on depositing its own metal", "250 °C": "no growth of CuAl2, with solid C favoured; the co-reactant by itself, from the clean face, goes on depositing its own metal", "275 °C": "no growth of CuAl2, with solid AlN favoured; the co-reactant by itself, from the clean face, goes on depositing its own metal", "300 °C": "growth, off the film's composition, with solid AlN favoured; the co-reactant by itself, from the clean face, goes on depositing its own metal", "325 °C": "growth, off the film's composition, with solid C favoured; the co-reactant by itself, from the clean face, goes on depositing its own metal", "350 °C": "unlimited growth, off the film's composition, with solid AlN favoured; a dose converts or removes nearly all of the main solid within reach, so the amounts may depend on that assumed depth; the co-reactant by itself, from the clean face, goes on depositing its own metal", "375 to 450 °C": "unlimited growth, off the film's composition, with solid C favoured; a dose converts or removes nearly all of the main solid within reach, so the amounts may depend on that assumed depth; the co-reactant by itself, from the clean face, goes on depositing its own metal", "475 to 500 °C": "unlimited growth, off the film's composition, with solid C favoured; the co-reactant by itself, from the clean face, goes on depositing its own metal", "525 to 650 °C": "unlimited growth, off the film's composition, with solid C favoured; a dose converts or removes nearly all of the main solid within reach, so the amounts may depend on that assumed depth; the co-reactant by itself, from the clean face, goes on depositing its own metal"}, "°C": [100, 150, 200, 250, 300, 350, 400], "Cu in a cycle": [0.012, 0.33, 0.11, 0.022, 0.83, 32, 48], "Al in a cycle": [0, 0, 0, 0, 0, 3200], "Cu from the precursor alone, with no sink for its carbon": [0.013, 0.0077, 0.006, 0.03, 0.029, 0.73, 6.1], "Cu from the precursor alone, if its residues can form solids, and its carbon graphite, with no barrier": [0.013, 0.0077, 0.0075, 0.043, 0.029, 0.0089, 0.15], "atoms from Al(N(CH3)2)3 alone, in one dose after a long exposure of the clean face": [0, 0, 0.28, 3.8, 34, 400, 3700], "still_changing_in_the_last_cycle": "75 and 200 °C", "earlier_cycles_that_did_grow_where_the_last_doesn't,_if_ten_or_more": {"175 °C": 21, "200 °C": 98, "225 °C": 22}, "C left in broken ligands by its first dose": [0.39, 4.0, 12, 5.1, 4.9, 5.9], "at_125_°C_where_the_cycles_give_no_growth": {"left_on_each_nm2": {"Cu*": 6.5, "N(CH3)2*": 3.8, "Al(N(CH3)2)3*": 1.6, "CH3C(CH)N*": 0.5}, "most_limiting_step": "N(CH3)2* → CH3NCH2* + H*, in the dose and purge of Al(N(CH3)2)3. Its barrier on the bare face is 1.55 eV. Made ten times faster both ways, it raises the growth a few cycles later from 0.062 to 0.15, the most of 10 tried that pile up no residue. Over the last 20 of 200 more cycles the mean growth is 0.16 with that haste, and 0.063 without."}}, "r²SCAN+rVV10": {"outcomes": {"50 to 75 °C": "no growth of CuAl2, with solid AlN favoured", "100 to 150 °C": "no growth of CuAl2, with solid C favoured", "200 °C": "no growth of CuAl2, with solid AlN favoured", "225 °C": "unlimited growth, off the film's composition, with solid C favoured; the co-reactant by itself, from the clean face, goes on depositing its own metal", "250 °C": "growth, off the film's composition, with solid C favoured; the co-reactant by itself, from the clean face, goes on depositing its own metal", "275 °C": "unlimited growth, off the film's composition, with solid C favoured", "300 °C": "growth, off the film's composition, with solid C favoured; the co-reactant by itself, from the clean face, goes on depositing its own metal", "325 °C": "unlimited growth, off the film's composition, with solid AlN favoured", "350 to 375 °C": "unlimited growth, off the film's composition, with solid C favoured", "400 to 425 °C": "unlimited growth, off the film's composition, with solid C favoured; a dose converts or removes nearly all of the main solid within reach, so the amounts may depend on that assumed depth; the co-reactant by itself, from the clean face, goes on depositing its own metal", "450 to 550 °C": "unlimited growth, with solid AlN favoured; a dose converts or removes nearly all of the main solid within reach, so the amounts may depend on that assumed depth; the co-reactant by itself, from the clean face, goes on depositing its own metal", "575 to 600 °C": "unlimited growth, off the film's composition, with solid C favoured; a dose converts or removes nearly all of the main solid within reach, so the amounts may depend on that assumed depth; the co-reactant by itself, from the clean face, goes on depositing its own metal", "625 to 650 °C": "unlimited growth, off the film's composition, with solid C favoured; the co-reactant by itself, from the clean face, goes on depositing its own metal"}, "°C": [100, 150, 200, 250, 300, 350, 400], "Cu in a cycle": [0.0073, 0.12, 0.076, 5.1, 16, 7400, 8800], "Al in a cycle": [0, 0, 0, 0, 0, 2000], "Cu from the precursor alone, with no sink for its carbon": [0.015, 0.024, 0.059, 0, 0.0075, 37, 250], "Cu from the precursor alone, if its residues can form solids, and its carbon graphite, with no barrier": [0.015, 0.024, 0.059, 0, 0.97, 0.19, 2.5], "atoms from Al(N(CH3)2)3 alone, in one dose after a long exposure of the clean face": [0, 0, 0.059, 1.9, 24, 270, 2300], "still_changing_in_the_last_cycle": "75 to 100 and 200 to 225 °C", "earlier_cycles_that_did_grow_where_the_last_doesn't,_if_ten_or_more": {"75 °C": 32, "100 °C": 22, "125 °C": 11, "150 °C": 10, "200 °C": 56}, "where_the_layer_swings_from_cycle_to_cycle_so_that_the_last_ones'_mean_is_given": "300 and 425 °C", "C left in broken ligands by its first dose": [0, 6.9, 14, 9.1, 5.1, 4.4, 0.82], "at_150_°C_where_the_cycles_give_no_growth": {"left_on_each_nm2": {"Cu*": 6.5, "N(CH3)2*": 3.4, "H*": 1.9, "Al(N(CH3)2)3*": 1.5}, "most_limiting_step": "N(CH3)2* + H* → HN(CH3)2*, in the dose and purge of H2. Its barrier on the bare face is 1.44 eV. Made ten times faster both ways, it raises the growth a few cycles later from 0.12 to 0.6, the most of 8 tried that pile up no residue. Over the last 20 of 200 more cycles the mean growth is 0.49 with that haste, and 0.12 without."}}, "optB88-vdW": {"outcomes": {"50 to 75 °C": "no growth of CuAl2, with solid AlN favoured", "100 to 150 °C": "no growth of CuAl2, with solid C favoured", "175 to 200 °C": "no growth of CuAl2, with solid AlN favoured", "225 to 275 °C": "no growth of CuAl2, with solid AlN favoured; the co-reactant by itself, from the clean face, goes on depositing its own metal", "300 to 325 °C": "growth, off the film's composition, with solid AlN favoured; the co-reactant by itself, from the clean face, goes on depositing its own metal", "350 °C": "growth, off the film's composition; the co-reactant by itself, from the clean face, goes on depositing its own metal", "375 °C": "unlimited growth, off the film's composition, with solid C favoured; a dose converts or removes nearly all of the main solid within reach, so the amounts may depend on that assumed depth; the co-reactant by itself, from the clean face, goes on depositing its own metal", "450 to 500 °C": "unlimited growth, off the film's composition, with solid C favoured; a dose converts or removes nearly all of the main solid within reach, so the amounts may depend on that assumed depth; the co-reactant by itself, from the clean face, goes on depositing its own metal", "525 to 650 °C": "unlimited growth, off the film's composition, with solid AlN favoured; a dose converts or removes nearly all of the main solid within reach, so the amounts may depend on that assumed depth; the co-reactant by itself, from the clean face, goes on depositing its own metal"}, "°C": [100, 150, 200, 250, 300, 350, 400], "Cu in a cycle": [0.0094, 0.081, 0.037, 0.011, 0.25, 21], "Al in a cycle": [0, 0, 0, 0, 0, 0.14], "Cu from the precursor alone, with no sink for its carbon": [0.0083, 0, 0.023, 0.02, 0.03, 0.23, 1.9], "Cu from the precursor alone, if its residues can form solids, and its carbon graphite, with no barrier": [0.0083, 0, 0.024, 0.021, 0.027, 0, 0.022], "atoms from Al(N(CH3)2)3 alone, in one dose after a long exposure of the clean face": [0, 0, 0.15], "still_changing_in_the_last_cycle": "125 to 175 and 225 °C", "earlier_cycles_that_did_grow_where_the_last_doesn't,_if_ten_or_more": {"100 °C": 11, "125 °C": 10, "150 °C": 60, "175 °C": 61, "200 °C": 14, "250 °C": 15}, "where_the_layer_swings_from_cycle_to_cycle_so_that_the_last_ones'_mean_is_given": "325 and 450 to 500 °C", "C left in broken ligands by its first dose": [0.2, 7.2, 7.8, 3.7, 0.48, 0.92, 1.2], "at_275_°C_where_the_cycles_give_no_growth": {"left_on_each_nm2": {"N*": 12, "Cu*": 6.5, "CH3C(CH)N*": 3.9, "CH2C(CH)N*": 0.83}, "most_limiting_step": "iPr-amd* + H* → HiPr-amd*, in the dose and purge of [Cu(iPr-amd)]2. Its barrier on the bare face is 1.18 eV. Made ten times faster both ways, it raises the growth a few cycles later from 0.022 to 0.055, the most of 10 tried that pile up no residue. Over the last 20 of 200 more cycles the mean growth is 0.058 with that haste, and 0.021 without."}}, "RPBE": {"outcomes": {"50 to 100 °C": "no growth of CuAl2, with solid AlN favoured", "125 to 150 °C": "no growth of CuAl2, with solid C favoured", "175 to 200 °C": "self-limited growth, off the film's composition, with solid C favoured", "225 °C": "self-limited growth, off the film's composition, with solid AlN favoured", "250 °C": "unlimited growth, off the film's composition, with solid AlN favoured", "275 to 325 °C": "self-limited growth, off the film's composition, with solid AlN favoured", "350 to 400 °C": "self-limited growth, off the film's composition, with solid C favoured", "425 °C": "unlimited growth, off the film's composition, with solid C favoured", "450 to 625 °C": "unlimited growth, off the film's composition, with solid C favoured; the co-reactant by itself, from the clean face, goes on depositing its own metal", "650 °C": "unlimited growth, off the film's composition, with solid C favoured"}, "°C": [100, 150, 200, 250, 300, 350, 400], "Cu in a cycle": [0, 0.019, 0.61, 0.31, 0.18, 18], "Al in a cycle": [0, -0.019, 0.0056, 0, 0, 0, 0], "Cu from the precursor alone, with no sink for its carbon": [0, 0.016, 0.024, 0.17, 0.029, 0.038, 0.12], "Cu from the precursor alone, if its residues can form solids, and its carbon graphite, with no barrier": [0, 0.016, 0.024, 0.17, 0.027, 0.029, 0.026], "atoms from Al(N(CH3)2)3 alone, in one dose after a long exposure of the clean face": [0, 0, 0, 0, 0, 0.063, 1.2], "still_changing_in_the_last_cycle": "125 to 275 °C", "C left in broken ligands by its first dose": [0.032, 0.87, 5.2, 8.6, 3.0, 0.096], "at_150_°C_where_the_cycles_give_no_growth": {"left_on_each_nm2": {"Cu*": 4.0, "Al(iPr-amd)*": 1.8, "CH3C(CH3)N*": 1.4, "CH3CH(CH3)NC(CH3)N*": 0.82}, "most_limiting_step": "None was confirmed. Making CH3C(CH2)N* → CH3C(CH)N* + H* ten times faster both ways raises the growth a few cycles later from 0.015 to 0.5, the most of 16 tried that pile up no residue, but that gain fades. Over the last 20 of 200 more cycles the mean growth is 0.0091 with that haste, and 0.06 without. No other step was followed so long."}}, "rev-vdW-DF2, if every adsorbate crowds every other": {"50 to 125 °C": "no growth of CuAl2, with solid AlN favoured", "150 °C": "no growth of CuAl2, with solid C favoured", "175 to 200 °C": "no growth of CuAl2, with solid AlN favoured", "225 to 325 °C": "no growth of CuAl2, with solid C favoured", "350 to 375 °C": "self-limited growth, off the film's composition, with solid AlN favoured", "400 to 450 °C": "unlimited growth, off the film's composition, with solid C favoured", "475 °C": "unlimited growth, off the film's composition, with solid C favoured; a dose converts or removes nearly all of the main solid within reach, so the amounts may depend on that assumed depth", "500 to 600 °C": "unlimited growth, off the film's composition, with solid AlN favoured", "625 to 650 °C": "unlimited growth"}}, "one_simulated_cycle": {"about": "Cycle 100 of rev-vdW-DF2's simulation at 150 °C, on each nm². Only the largest amounts are given.", "doses": [{"dose": "[Cu(iPr-amd)]2", "gases_given_off_less_taken_up": {"Al(N(CH3)2)2(iPr-amd)(g)": 0.3, "[Cu(iPr-amd)]2(g)": -0.16, "HN(CH3)2(g)": 0.061, "HiPr-amd(g)": 0.019, "CH3NCH2(g)": 0.019, "H2(g)": 0.011}, "left_after_its_purge": {"Cu*": 6.5, "N(CH3)2*": 4.0, "N*": 2.5, "Al(N(CH3)2)3*": 0.43, "CH3C(CH)N*": 0.18, "H*": 0.091}, "change_in_solids": {"Cu(s)": 0.33}}, {"dose": "Al(N(CH3)2)3", "gases_given_off_less_taken_up": {"[Al(N(CH3)2)3]2(g)": -0.16, "HN(CH3)2(g)": 0.04, "CH3NCH2(g)": 0.036, "Al(N(CH3)2)3(g)": 0.01, "H2(g)": 0.0056}, "left_after_its_purge": {"Cu*": 6.5, "N(CH3)2*": 4.0, "N*": 2.4, "Al(N(CH3)2)3*": 0.73, "CH3C(CH)N*": 0.2}, "change_in_solids": {}}, {"dose": "H2", "gases_given_off_less_taken_up": {"HN(CH3)2(g)": 0.11, "H2(g)": -0.084, "CH3NCH2(g)": 0.035}, "left_after_its_purge": {"Cu*": 6.5, "N(CH3)2*": 3.8, "N*": 2.4, "Al(N(CH3)2)3*": 0.73, "CH3C(CH)N*": 0.21, "H*": 0.12}, "change_in_solids": {}}]}, "simulated_window_up_to_400_°C": {"rev-vdW-DF2": "none", "r²SCAN+rVV10": "none", "optB88-vdW": "none", "RPBE": "none", "agreement": "No functional has one.", "rev-vdW-DF2, if every adsorbate crowds every other": "none", "self-limited growth, without the window's other conditions": {"rev-vdW-DF2": "150 °C", "r²SCAN+rVV10": "175 °C", "optB88-vdW": "none", "RPBE": "175 to 225 and 275 to 400 °C"}}}